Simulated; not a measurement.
{"formula": "RhBO3", "space_group": "R-3c", "property": "surface energy and band edges", "of": {"face": "(1 0 -1 1)", "terminations": ["O, with Rh at 0.17 Å beneath it as cut", "BO, with O at 0.79 Å beneath it as cut"]}, "method": {"name": "r²SCAN on a slab", "program": "dft"}, "notes": ["The cut breaks 12.9 Rh–O (2.04 Å) and 4.3 B–O (1.37 Å) bonds per nm², for the two new faces together.", "The slab's two sides differ, so its energy and stress are their means, and any pair of numbers is in the order of the terminations.", "The slab is bare and stoichiometric. A learned potential (PET-OMat) chose its cut.", "The remaining notes are on the crystal's structure and ground state.", "In our tests on compounds of Rh, Ir, Pd, Pt or Au with oxygen or a halogen, the gap in r²SCAN was typically 30 to 50% narrower than HSE06's, which may itself be too wide."], "caution": "Some of these results are doubtful; see the notes after them.", "values": {"mean_surface_energy_J_per_m2": null, "ionisation_energy_eV": null, "electron_affinity_eV": null}, "structure": {"cell": {"a": 4.651, "c": 14.433}, "sites": [["Rh", "6b", 0, 0, 0], ["B", "6a", 0, 0, 0.25], ["O", "18e", 0.295, 0, 0.25]], "relaxed_in": "r²SCAN", "starting_structure": "a calculated one from the Materials Cloud three-dimensional crystals database, as copied in the data set Massive Atomic Diversity", "slab": {"atoms": 50, "thickness_A": 19.4, "surface_cell": {"a": 4.65, "b": 5.51, "gamma": 115.0}}}, "ground_state": {"method": "r²SCAN", "program": "dft", "energy_above_hull_meV_per_atom": 0, "magnetic_order": "none"}, "notes_on_the_results": {"notes": ["As cut, the slab has an electric field inside, from a polar cut or from charge that passes between its sides, and it wasn't relaxed. Another termination of this face needn't have one. Such a field tilts a slab's levels, and makes its energy depend on its thickness. So its figures are unreliable, and none is given as a value."], "on_the_method": {"known_error": "None applies, since it gives no value."}}, "run_times": {"this_property": ["The learned potential PET-OMat, first guess at the structure, which DFT may not use (10 atoms): 10 s on 4 vCPUs (AMD EPYC).", "The learned potential PET-OMat, screening and relaxations of candidate slabs, 3 runs (at most 128 atoms): from 73 s (1 face) to 11 min (13 faces) on 16 vCPUs, summing to 14 min.", "r²SCAN relaxation in a fixed cell (40 atoms, 12 k-points, cell with vacuum, 6 steps): 39 s on 4 vCPUs (Intel Xeon 6975P-C).", "r²SCAN single point, 2 runs: 13 s (10 atoms, 364 k-points) and 71 s (40 atoms, 28 k-points, cell with vacuum) on 4 vCPUs (Intel Xeon Platinum 8488C).", "r²SCAN relaxation in a fixed cell, 6 runs (cell with vacuum): from 23 s (60 atoms, 20 k-points, 4 steps) to 3.9 min (100 atoms, 35 k-points, 6 steps) on 16 vCPUs (AMD EPYC), summing to 8.4 min.", "r²SCAN single point, 14 runs: from 9 s (20 atoms, 196 k-points) to 5.5 min (100 atoms, 70 k-points, cell with vacuum) on 16 vCPUs (AMD EPYC), summing to 20 min.", "r²SCAN single point, 3 runs: from 10 s (10 atoms, 140 k-points) to 23 s (40 atoms, 12 k-points, cell with vacuum) on 4 vCPUs (AMD EPYC), summing to 51 s.", "r²SCAN single point with band energies, 3 runs (cell with vacuum): from 36 s (60 atoms, 28 k-points, bands at 22 k-points) to 6.1 min (100 atoms, 70 k-points, bands at 29 k-points) on 16 vCPUs (AMD EPYC), summing to 8.4 min.", "r²SCAN single point with band energies, 2 runs (10 atoms, bands at 1 k-point): 4 s (100 k-points) and 6 s (108 k-points) on 4 vCPUs (AMD EPYC).", "HSE06 single point with band energies (10 atoms, 100 k-points, bands at 2 k-points): 13 s on 16 vCPUs (AMD EPYC).", "HSE06 single point, 3 runs (cell with vacuum): from 55 s (40 atoms, 12 k-points) to 2.8 min (60 atoms, 12 k-points) on 16 vCPUs (AMD EPYC), summing to 5.3 min.", "Together these used 15 vCPU-hours.", "These runs were for 4 cuts of its faces together."]}}